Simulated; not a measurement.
{"material": "amorphous As₂₂Ga₂₀Se₃₆S₂₂", "nominal_atomic_percent": {"As": 22.0, "Ga": 20.0, "S": 22.0, "Se": 36.0}, "how_its_cells_were_made": "A learned potential (a NEP) cooled 6 melts of about 100 atoms (starting temperature 1200 K) at 0.7 K/ps, under 0.3 GPa, and another, PET-MAD, annealed them. VASP, in r²SCAN+rVV10 without spin, then relaxed each glass's atoms and volume at 0 K. The melts were cooled under a load, which was chosen to bring six trial glasses near their measured densities. So fast a quench leaves more disorder than a real glass has, and the composition may really crystallise or unmix.", "cell": "Number 2 of 6. One cell's values scatter about the glass's.", "atoms_in_the_cell": {"As": 22, "Ga": 20, "S": 22, "Se": 36}, "structure": {"method": "A learned potential's quench, last relaxed in r²SCAN+rVV10 by our DFT code.", "cubic_cell_side_angstrom": 13.827, "positions_angstrom": {"As": [[13.23, 11.55, 9.61], [4.32, 4.97, 3.34], [3.83, 1.62, 12.88], [2.36, 5.29, 4.84], [6.77, 3.45, 8.68], [0.01, 2.14, 6.26], [12.5, 10.6, 0.52], [8.61, 4.92, 7.63], [11.8, 8.96, 10.93], [8.13, 11.62, 11.65], [10.16, 12.89, 4.88], [13.04, 6.78, 6.31], [7.25, 6.25, 2.36], [5.64, 9.17, 12.53], [2.44, 13.29, 3.86], [6.59, 4.84, 4.35], [10.29, 9.37, 5.66], [6.69, 11.23, 9.6], [3.28, 7.02, 0.56], [4.15, 0.69, 5.28], [13.4, 7.98, 4.14], [4.1, 12.82, 11.64]], "Ga": [[4.18, 5.71, 10.75], [2.3, 0.05, 8.37], [5.59, 1.42, 2.23], [11.66, 2.33, 0.21], [6.76, 12.9, 3.99], [11.33, 13.67, 12.35], [1.74, 6.36, 8.28], [1.62, 3.41, 9.95], [13.33, 2.7, 3.09], [13.41, 5.57, 1.12], [12.34, 1.39, 9.18], [10.57, 8.08, 1.94], [5.2, 7.19, 7.53], [1.02, 13.47, 13.61], [7.57, 9.58, 4.43], [9.55, 5.45, 13.53], [0.73, 6.2, 11.57], [4.52, 10.43, 5.65], [9.47, 2.92, 11.09], [8.04, 1.91, 5.9]], "S": [[2.44, 7.17, 10.33], [8.57, 11.55, 3.58], [11.41, 1.88, 2.33], [13.22, 1.07, 12.78], [9.47, 3.69, 6.06], [0.47, 4.52, 8.35], [12.03, 1.02, 6.97], [4.48, 5.78, 13.06], [2.65, 0.94, 0.74], [2.85, 1.62, 6.8], [11.96, 9.93, 8.83], [12.14, 6.47, 2.84], [6.06, 2.45, 6.83], [1.92, 12.45, 11.76], [0.83, 1.21, 9.73], [4.42, 9.28, 7.55], [9.78, 1.49, 12.92], [8.43, 4.8, 11.71], [1.14, 4.06, 12.05], [12.9, 3.76, 5.04], [8.26, 9.66, 6.59], [3.91, 3.59, 9.98]], "Se": [[11.89, 4.62, 13.31], [2.14, 11.31, 5.27], [6.75, 11.04, 13.53], [8.85, 7.61, 3.63], [10.9, 7.57, 7.09], [8.77, 4.51, 1.8], [7.12, 6.4, 6.14], [1.1, 3.91, 1.82], [11.48, 3.43, 9.95], [0.81, 7.35, 13.75], [3.64, 9.37, 0.01], [6.08, 6.72, 9.7], [11.49, 10.14, 2.65], [8.22, 9.6, 10.4], [0.39, 11.99, 1.52], [5.69, 12.53, 6.18], [4.44, 13.8, 9.49], [8.9, 13.64, 6.77], [12.43, 6.7, 10.56], [0.76, 8.28, 7.31], [7.71, 1.28, 3.52], [1.21, 11.9, 7.5], [5.34, 9.35, 3.7], [3.8, 2.62, 3.37], [5.83, 2.32, 13.82], [1.89, 7.42, 3.84], [9.81, 7.82, 13.58], [4.61, 10.49, 10.68], [10.65, 12.04, 0.07], [5.08, 12.9, 2.3], [8.01, 1.64, 9.61], [13.81, 10.21, 11.51], [11.51, 11.4, 6.22], [0.26, 0.56, 4.32], [11.23, 13.17, 10.01], [3.61, 5.44, 6.98]]}}, "density": {"method": "The volume that VASP's r²SCAN+rVV10 gave after the learned potential's quench.", "known_error": "It was about 4% under the measured density in 32 chalcogenide glasses and films.", "g_per_cm3": 4.14}, "thermal_conductivity": {"method": "Calculated by the harmonic theory of Allen and Feldman, in r²SCAN+rVV10 without spin, by our plane-wave PAW DFT code. That relaxed the cell's atoms again at its volume, to 0.003 eV/Å, and found its force constants by perturbation theory, at 420 eV and Γ. They were interpolated to 4×4×4 wavevectors. The long-ranged forces of the Born charges are left out in this cell, where the filled and empty levels at that k-point, which may be a defect's, lie within 0.5 eV, and the levels there are smeared by 0.05 eV. A mode's diffusivity sums its couplings to the others by the heat flux, and we gave that sum's delta function a Gaussian's standard deviation of 0.48 meV, which is four spacings of the lower half of the modes. The modes have Bose–Einstein statistics, and the structure is frozen at every temperature. Anharmonicity, the long free paths of sound waves, any electrons' heat and a film's interfaces are left out.", "known_error": "It usually reads low, and it failed its check on changes. For about 35 chalcogenide glasses and films at room temperature, it gave a median of about 0.75 of the measured value, and 0.6 to 1.15 for eight in ten. Most bulk selenides read about 0.7, as did Ge₂Sb₂Te₅, the best-measured film, while one laboratory's films and two Te-rich glasses mostly read high. It followed the changes among bulk Ge–Ga–Se glasses, but among like tellurides it did worse than assuming none. Other temperatures are unchecked, and many such glasses soften or crystallise below 600 K.", "at_300_k_w_per_m_k": 0.173, "along_x_y_and_z_at_300_k_w_per_m_k": [0.16, 0.179, 0.181], "by_temperature_w_per_m_k": {"100 K": 0.153, "150 K": 0.164, "200 K": 0.169, "250 K": 0.172, "300 K": 0.173, "400 K": 0.175, "500 K": 0.176, "600 K": 0.176}}, "run_times": ["r²SCAN+rVV10 relaxation, perturbation theory and Allen–Feldman sums in our DFT code (100 atoms): 3,525 s on 16 vCPUs (AMD EPYC)."]}